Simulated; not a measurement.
{"formula": "OsClF3", "space_group": "P-1", "property": "Mössbauer parameters", "of": {"nucleus": "189Os"}, "method": {"name": "r²SCAN+rVV10", "program": "dft", "known_error": "These runs use the DFT code's usual PAW data, as the ground state did."}, "notes": ["The parameters are for atoms at rest. Velocities are for the γ ray of 36.2 keV. The coupling is eQVzz, for the ground level's tabulated quadrupole moment Q of +860 mb (Stone, IAEA, INDC(NDS)-0833, 2021).", "The hyperfine field rests on the calculated magnetic order, leaves out its orbital and dipolar parts, which can be as large, and isn't given as a value. It has hardly been tested at this nucleus, and may be several times off.", "The isomer shift is against a source of ¹⁸⁹Ir, from the density at the nucleus by a straight line that is fitted to the measured shifts of 5 sites. So few sites, none of them in an alloy, make the known error itself unsure, and three of them are complex ions, which we calculated in salts of our own choice. We haven't compared this nucleus's calculated couplings with measured ones.", "Spin–orbit coupling is left out, which can move the gradients at and beside Os. In our tests it moved some heavy elements' by next to nothing, and Bi's in Bi₂Se₃ by over half.", "The gradients are those of the magnetic state, whose order, uneven filling of the orbitals or slight distortion can give a site a gradient or an asymmetry that the structure's symmetry forbids.", "The gradient at Os depends on how its open d shell is filled, which spin–orbit coupling, left out here, can change. In our tests on four salts of Fe with nearly degenerate d orbitals, the splittings were mostly 1.6 to 3 times too large.", "The remaining notes are on the crystal's structure and ground state.", "Without a U, the gap in r²SCAN+rVV10 of a compound with moments on an open d shell can be several times too narrow.", "The magnetic orders were compared without spin–orbit coupling, which is strong on Os, and can change which is lowest.", "r²SCAN+rVV10 can choose the wrong magnetic order, or give one to a crystal that really has none."], "caution": "The crystal's structure or ground state is in some doubt; see the notes after the results.", "values": {"sites": {"Os": {"isomer_shift_mm_per_s": -1.08, "quadrupole_coupling_mm_per_s": 34.57, "Vzz_1e21_V_per_m2": 48.5, "asymmetry": 0.44, "Vzz_axis": "at 82° to its shortest bond (to F)", "contact_hyperfine_field_T": null}}}, "structure": {"cell": {"a": 5.347, "b": 5.421, "c": 5.849, "alpha": 95.35, "beta": 102.18, "gamma": 92.27}, "sites": [["Os", "2i", 0.2071, 0.0524, 0.0747], ["Cl", "2i", 0.1785, 0.2716, 0.4017], ["F", "2i", 0.2311, 0.3371, 0.9224], ["F", "2i", 0.2845, 0.7753, 0.2366], ["F", "2i", 0.352, 0.8815, 0.8262]], "relaxed_in": "r²SCAN+rVV10", "starting_structure": "a calculated one from the Alexandria database"}, "ground_state": {"method": "r²SCAN+rVV10", "program": "dft", "energy_above_hull_meV_per_atom": 29, "magnetic_order": "antiferromagnetic"}, "notes_on_the_results": {"notes": ["At Os the calculation gives a contact hyperfine field of size 37.9 T.", "By Löwdin's projections in the DFT code, Os's d orbitals hold 5.83 electrons, and dxy + dx²−y² − (dxz + dyz)/2 − dz² is −0.20, with z along the axis of Vzz. These counts move charge from anions to cations, so they compare only between sites with like neighbours, and to about 0.03 electron. A positive imbalance makes Vzz more positive, but uneven p orbitals, which aren't counted, often outweigh it.", "The remaining notes are on the crystal's structure and ground state.", "The crystal's relaxation moved far from the starting structure."]}, "run_times": {"this_property": ["r²SCAN+rVV10 single point with electric field gradients (20 atoms, 144 k-points, spin-polarised): 65 s on 16 vCPUs (Intel Xeon).", "r²SCAN+rVV10 single point (20 atoms, 144 k-points, spin-polarised): 50 s on 16 vCPUs (Intel Xeon).", "Together these used 31 vCPU-minutes."]}}